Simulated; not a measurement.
{"formula": "TaSb2", "space_group": "C2/m", "property": "Seebeck coefficient against doping and temperature", "of": {"carriers": "holes"}, "method": {"name": "Boltzmann equation at a constant relaxation time, on r²SCAN's bands with spin–orbit coupling", "program": "The DFT code and BoltzTraP2 26.3.1", "known_error": "In our tests on six undoped semimetals at 300 K, it had the wrong sign in four, and missed the measured coefficients by 9 to 177 μV/K. In later tests with the DFT code on ScAs and WSi₂, whose bands overlap by over 1 eV, it had the right signs, and missed their small coefficients by up to 7 μV/K. Our only test on a doped crystal whose bands overlap by over 0.1 eV in r²SCAN was Cu₃SbSe₄, which is really a semiconductor, and there it missed measured coefficients by up to 340 μV/K."}, "notes": ["BoltzTraP2 interpolated the bands from 590 k-points that symmetry leaves distinct, and misses further points near the edges by about 2 meV.", "Each mass is that of one parabolic band with as many holes and the same conductivity or Seebeck coefficient. Those are of the holes alone, and count the undoped crystal's own among them.", "The values without an axis are for grains of all orientations side by side. In so low a symmetry the axes are the conductivity's principal ones, which are found anew at each doping and temperature.", "While one sign of carrier conducts, the coefficient depends on how the relaxation time changes with energy, and not on its length. The second set of values has scattering in proportion to the density of states, which in doped crystals missed measurements by more, nearly always falling short, and sometimes had the wrong sign. Among undoped semimetals it had the measured sign in CoSi, NbP, NbAs, TaAs and ScAs, but on r²SCAN's bands not in Fe₂VAl.", "Doping only moves the Fermi level in the static crystal's bands, which is crude at 10²¹ per cm³. Phonon drag and polarons are left out, and whether the crystal can be so doped or so heated isn't calculated."], "caution": "Some of these results are doubtful; see the notes after them.", "values": {"net_doping_per_cm3": [1e+18, 1e+19, 1e+20, 1e+21], "seebeck_coefficient_microvolt_per_K": {"300 K": [-12, -11, -4, 18], "600 K": [-23, -22, -13, 37], "900 K": [-26, -25, -18, 45]}, "seebeck_coefficient_with_scattering_by_density_of_states_microvolt_per_K": {"300 K": [-17, -16, -9, 12], "600 K": [-23, -22, -16, 14], "900 K": [-19, -19, -16, 9]}, "seebeck_coefficient_by_axis_microvolt_per_K": {"best conducting": {"300 K": [-11, -10, -4, 13], "600 K": [-25, -24, -16, 29], "900 K": [-35, -34, -26, 42]}, "second": {"300 K": [-10, -10, -4, 18], "600 K": [-18, -18, -10, 34], "900 K": [-20, -20, -13, 41]}, "third": {"300 K": [-15, -14, -3, 28], "600 K": [-24, -23, -14, 51], "900 K": [-21, -20, -12, 54]}}, "conductivity_over_relaxation_time_1e18_per_ohm_m_s": {"300 K": [31, 31, 31, 43], "600 K": [36, 36, 35, 44], "900 K": [42, 41, 41, 47]}, "conductivity_over_relaxation_time_by_axis_1e18_per_ohm_m_s": {"best conducting": {"300 K": [40, 39, 39, 48], "600 K": [43, 43, 42, 49], "900 K": [48, 48, 47, 51]}, "second": {"300 K": [35, 35, 34, 47], "600 K": [39, 39, 38, 48], "900 K": [44, 44, 44, 50]}, "third": {"300 K": [20, 20, 19, 33], "600 K": [26, 25, 25, 35], "900 K": [32, 32, 32, 39]}}, "undoped_seebeck_coefficient_microvolt_per_K": {"300 K": -12, "600 K": -23, "900 K": -26}, "undoped_seebeck_coefficient_with_scattering_by_density_of_states_microvolt_per_K": {"300 K": -17, "600 K": -23, "900 K": -19}, "undoped_seebeck_coefficient_by_axis_microvolt_per_K": {"best conducting": {"300 K": -11, "600 K": -25, "900 K": -35}, "second": {"300 K": -11, "600 K": -18, "900 K": -21}, "third": {"300 K": -15, "600 K": -24, "900 K": -21}}, "undoped_conductivity_over_relaxation_time_1e18_per_ohm_m_s": {"300 K": 31, "600 K": 36, "900 K": 42}, "undoped_conductivity_over_relaxation_time_by_axis_1e18_per_ohm_m_s": {"best conducting": {"300 K": 40, "600 K": 43, "900 K": 48}, "second": {"300 K": 35, "600 K": 39, "900 K": 44}, "third": {"300 K": 20, "600 K": 26, "900 K": 32}}, "undoped_carriers_of_each_sign_per_cm3": {"300 K": 2.3e+20, "600 K": 2.8e+20, "900 K": 3.6e+20}, "fermi_level_below_the_valence_band_top_eV": {"300 K": [0.14, 0.14, 0.16, 0.33], "600 K": [0.14, 0.14, 0.16, 0.33], "900 K": [0.14, 0.14, 0.16, 0.32]}, "conductivity_mass_in_electron_masses": {"300 K": [0.6, 0.6, 0.61, 0.7], "600 K": [0.62, 0.62, 0.63, 0.72], "900 K": [0.67, 0.67, 0.67, 0.75]}, "seebeck_mass_in_electron_masses": {"300 K": [1.1, 1.1, 1.2, 0.91], "600 K": [1.1, 1.1, 1.1, 1.0], "900 K": [1.1, 1.1, 1.1, 1.1]}, "highest_power_factor_over_relaxation_time_1e10_W_per_m_K2_s": {"300 K": 1.5, "600 K": 5.9, "900 K": 9.5}, "doping_at_that_power_factor_per_cm3": {"300 K": 1e+21, "600 K": 1e+21, "900 K": 1e+21}, "seebeck_coefficient_at_that_power_factor_microvolt_per_K": {"300 K": 18, "600 K": 37, "900 K": 45}, "overlap_of_these_bands_eV": 0.36}, "structure": {"cell": {"a": 10.271, "b": 3.69, "c": 8.356, "beta": 120.48}, "sites": [["Ta", "4i", 0.151, 0, 0.1893], ["Sb", "4i", 0.1483, 0, 0.5347], ["Sb", "4i", 0.4048, 0, 0.11]], "relaxed_in": "r²SCAN", "starting_structure": "a calculated one from the Materials Project"}, "ground_state": {"method": "r²SCAN", "program": "dft", "energy_above_hull_meV_per_atom": 0, "magnetic_order": "none"}, "notes_on_the_results": {"notes": ["The undoped crystal's own electrons and holes change the coefficient by 10 μV/K or more up to 10²⁰ per cm³ at 300 K, up to 10²¹ at 600 K and up to 10²¹ at 900 K, and the second set's often at heavier doping and lower temperature too. Those values, of which some even have their sign reversed, hang on the overlap, and on giving electrons and holes the same relaxation time. HSE06 gives these bands no gap.", "The bands have an overlap of 0.36 eV, against an overlap of 0.38 eV without spin–orbit coupling. A narrow gap or an overlap can change much with the method, and these results with it.", "Within 0.3 eV of their top, the valence bands have maxima at the zone-boundary point k = (1, 0, 0) (one valley). Here k is in the reciprocal axes of the conventional cell. Valleys with a barrier of under 15 meV between them count as one.", "If the real crystal has a gap, even HSE06 may leave it too narrow or closed, since the structure was relaxed without one, which can move the bonds that set it.", "The undoped values hang on the overlap, and the coefficient above all on the assumption that electrons and holes have the same relaxation time.", "The highest power factor is sought among the dopings of 10¹⁷ to 10²¹ per cm³ that give the coefficient the carriers' own sign, and leave the Fermi level within 0.5 eV of the overlap. At 300, 600 and 900 K it is still rising at one of those limits. At 300, 600 and 900 K its coefficient is under 100 μV/K in size, so the carriers' own conduction of heat would leave a poor thermoelectric."]}, "run_times": {"this_property": ["r²SCAN+SOC single point with band energies, 3 runs (6 atoms, 400 k-points): from 21 s (bands at 88 k-points) to 42 s (bands at 263 k-points) on 16 vCPUs (AMD EPYC), summing to 99 s.", "BoltzTraP2, band interpolation and Boltzmann transport (6 atoms, 7 bands, 590 irreducible k-points): 6 s on 4 vCPUs (AMD EPYC).", "BoltzTraP2, band interpolation and search for valleys (6 atoms, 7 bands, 590 irreducible k-points): 5 s on 4 vCPUs (AMD EPYC).", "Together these used 27 vCPU-minutes."]}}